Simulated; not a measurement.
{"formula": "YFe3", "space_group": "P6_3/mmc", "property": "phonon spectrum", "method": {"name": "harmonic phonons by finite displacements in r²SCAN", "program": "The DFT code for the forces and phonopy 4.13 for the interpolation, with our own scripts for the force constants and sums", "known_error": "In our tests on crystals that r²SCAN makes magnetic metals, the highest optical frequency at Γ, without any longitudinal shift, was typically 4% from the measured one and at worst 19% (12 crystals), but it gave a stable ferromagnet (hcp Co) a large imaginary mode in two programs."}, "notes": ["The force constants are from frozen waves at 4 distinct wavevectors, on a superlattice that is at least 10 Å across. One 10.5 Å across wasn't run, since it might have passed our limits on one calculation's memory, time or number of runs. The softest waves were calculated again with more k-points.", "The electrons are smeared by 0.15 eV, which weakens any anomaly that comes from the Fermi surface.", "The sums over the modes are given whether or not the crystal survives to each temperature, and leave out anharmonicity, thermal expansion, the electrons' part and the spins' part.", "The forces are those of its calculated ferrimagnetic order at 0 K.", "The k-points can move a metal's low modes far: in our tests a denser mesh raised one by half in one metal, and made a large imaginary one real in another.", "An instability that the Fermi surface causes between the calculated wavevectors could be missed, as could a weak one to a uniform strain.", "The Debye temperature is that of a Debye spectrum with the same mean frequency, and can lie far from the usual one, which rests on the sound waves.", "The dispersion's lines are in the reciprocal axes of the conventional cell, and run from Γ up to the wave that doubles the primitive cell. A point with * is interpolated, which is least sure for the lowest branches, and can make a real mode imaginary.", "The remaining notes are on the crystal's structure and ground state.", "r²SCAN puts the magnetic metals Cr, Fe and Co too low in energy beside many of their compounds, so one that has been made can seem unstable, most of all where that element is among its competing phases.", "r²SCAN can give a metal moments that are too large, or that the real one lacks, and can choose the wrong order."], "values": {"has_imaginary_modes": false, "highest_frequency_cm-1": 287, "optical_frequencies_at_gamma_cm-1": [50, 50, 52, 52, 69, 69, 100, 106, 106, 111, 112, 112, 124, 124, 136, 136, 142, 142, 156, 156, 159, 159, 159, 161, 161, 161, 166, 166, 169, 172, 172, 172, 178, 178, 179, 179, 180, 184, 185, 187, 192, 192, 193, 193, 195, 199, 199, 199, 202, 202, 207, 207, 208, 208, 210, 210, 214, 214, 215, 215, 216, 220, 220, 242, 245, 272, 275, 281, 284], "frequencies_at_zone_boundary_cm-1": {"A": [27, 27, 27, 27, 56, 56, 67, 67, 67, 67, 109, 109, 109, 109, 124, 124, 140, 140, 140, 140, 143, 143, 158, 158, 158, 158, 163, 163, 163, 163, 167, 167, 175, 175, 176, 176, 176, 176, 180, 180, 185, 185, 189, 189, 192, 192, 192, 192, 201, 201, 201, 201, 206, 206, 206, 206, 210, 210, 213, 213, 213, 213, 218, 218, 218, 218, 243, 243, 274, 274, 283, 283], "M": [87, 88, 88, 95, 100, 102, 104, 105, 106, 112, 116, 120, 120, 125, 130, 132, 132, 136, 140, 140, 146, 149, 150, 152, 152, 154, 155, 155, 156, 159, 160, 162, 165, 166, 167, 167, 172, 174, 175, 177, 177, 179, 180, 183, 185, 188, 191, 192, 200, 201, 203, 203, 204, 204, 204, 210, 210, 212, 212, 214, 214, 214, 217, 222, 223, 223, 232, 232, 273, 274, 286, 287], "L": [88, 88, 90, 90, 102, 102, 103, 103, 110, 110, 117, 117, 126, 126, 128, 128, 133, 133, 140, 140, 148, 148, 149, 149, 150, 150, 156, 156, 160, 160, 164, 164, 164, 164, 168, 168, 173, 173, 174, 174, 180, 180, 180, 180, 190, 190, 192, 192, 199, 199, 200, 200, 204, 204, 209, 209, 212, 212, 213, 213, 214, 214, 221, 221, 222, 222, 231, 231, 274, 274, 286, 286]}, "dispersion_cm-1": {"(ζ, 0, 0)": {"ζ = 0": [0, 0, 0, 50, 50, 52, 52, 69, 69, 100, 106, 106, 111, 112, 112, 124, 124, 136, 136, 142, 142, 156, 156, 159, 159, 159, 161, 161, 161, 166, 166, 169, 171, 172, 172, 178, 178, 179, 179, 180, 184, 185, 187, 192, 192, 193, 193, 195, 199, 199, 199, 202, 202, 207, 207, 208, 208, 210, 210, 214, 214, 215, 215, 216, 220, 220, 242, 245, 272, 275, 281, 284], "ζ = 1/4*": [48, 50, 70, 71, 74, 84, 86, 86, 99, 110, 111, 116, 117, 125, 128, 129, 130, 132, 132, 135, 140, 148, 151, 154, 156, 159, 160, 163, 165, 166, 167, 168, 169, 172, 172, 173, 175, 175, 175, 177, 180, 180, 181, 182, 184, 185, 190, 196, 198, 201, 201, 202, 205, 206, 208, 210, 210, 210, 212, 213, 214, 216, 216, 218, 221, 221, 238, 239, 273, 274, 284, 285], "ζ = 1/2": [87, 88, 88, 95, 100, 102, 104, 105, 106, 112, 116, 120, 120, 125, 130, 132, 132, 136, 140, 140, 146, 149, 150, 152, 152, 154, 155, 155, 156, 159, 160, 162, 165, 166, 167, 167, 172, 174, 175, 177, 177, 179, 180, 183, 185, 188, 191, 192, 200, 201, 203, 203, 204, 204, 204, 210, 210, 212, 212, 214, 214, 214, 217, 222, 223, 223, 232, 232, 273, 274, 286, 287]}, "(ζ, ζ, 0)": {"ζ = 0": [0, 0, 0, 50, 50, 52, 52, 69, 69, 100, 106, 106, 111, 112, 112, 124, 124, 136, 136, 142, 142, 156, 156, 159, 159, 159, 161, 161, 161, 166, 166, 169, 171, 172, 172, 178, 178, 179, 179, 180, 184, 185, 187, 192, 192, 193, 193, 195, 199, 199, 199, 202, 202, 207, 207, 208, 208, 210, 210, 214, 214, 215, 215, 216, 220, 220, 242, 245, 272, 275, 281, 284], "ζ = 1/3*": [95, 97, 97, 106, 106, 109, 109, 109, 119, 119, 119, 119, 125, 125, 127, 129, 129, 131, 131, 135, 135, 137, 143, 146, 146, 153, 153, 153, 159, 160, 161, 169, 169, 169, 169, 171, 173, 173, 176, 180, 180, 186, 186, 186, 186, 188, 188, 191, 197, 197, 203, 203, 206, 206, 206, 206, 211, 211, 211, 211, 212, 216, 218, 221, 221, 223, 230, 231, 274, 274, 286, 287], "ζ = 1/2": [87, 88, 88, 95, 100, 102, 104, 105, 106, 112, 116, 120, 120, 125, 130, 132, 132, 136, 140, 140, 146, 149, 150, 152, 152, 154, 155, 155, 156, 159, 160, 162, 165, 166, 167, 167, 172, 174, 175, 177, 177, 179, 180, 183, 185, 188, 191, 192, 200, 201, 203, 203, 204, 204, 204, 210, 210, 212, 212, 214, 214, 214, 217, 222, 223, 223, 232, 232, 273, 274, 286, 287]}, "(0, 0, ζ)": {"ζ = 0": [0, 0, 0, 50, 50, 52, 52, 69, 69, 100, 106, 106, 111, 112, 112, 124, 124, 136, 136, 142, 142, 156, 156, 159, 159, 159, 161, 161, 161, 166, 166, 169, 171, 172, 172, 178, 178, 179, 179, 180, 184, 185, 187, 192, 192, 193, 193, 195, 199, 199, 199, 202, 202, 207, 207, 208, 208, 210, 210, 214, 214, 215, 215, 216, 220, 220, 242, 245, 272, 275, 281, 284], "ζ = 1/4*": [14, 14, 28, 39, 39, 61, 61, 69, 69, 82, 107, 107, 111, 111, 123, 124, 129, 138, 138, 142, 142, 154, 157, 157, 159, 159, 162, 162, 164, 165, 165, 169, 172, 173, 173, 178, 178, 178, 180, 180, 185, 185, 188, 192, 192, 192, 193, 193, 200, 200, 202, 202, 204, 206, 206, 207, 207, 211, 211, 214, 214, 214, 216, 216, 219, 219, 242, 244, 272, 275, 282, 284], "ζ = 1/2": [27, 27, 27, 27, 56, 56, 67, 67, 67, 67, 109, 109, 109, 109, 124, 124, 140, 140, 140, 140, 143, 143, 158, 158, 158, 158, 163, 163, 163, 163, 167, 167, 175, 175, 176, 176, 176, 176, 180, 180, 185, 185, 189, 189, 192, 192, 192, 192, 201, 201, 201, 201, 206, 206, 206, 206, 210, 210, 213, 213, 213, 213, 218, 218, 218, 218, 243, 243, 274, 274, 283, 283]}}, "density_of_states": {"bin_width_cm-1": 20, "percent_of_modes": [0, 0, 1, 3, 5, 8, 11, 12, 18, 12, 20, 5, 0, 3, 3]}, "mean_frequency_cm-1": 170, "mean_frequency_by_element_cm-1": {"Y": 146, "Fe": 178}, "debye_temperature_of_the_mean_frequency_K": 326, "widest_gap_cm-1": 27, "branch_groups": [{"branches": 66, "range_cm-1": [0, 223], "kinetic_energy_percent": {"Fe": 73, "Y": 27}}, {"branches": 2, "range_cm-1": [229, 245], "kinetic_energy_percent": {"Fe": 99}}, {"branches": 2, "range_cm-1": [272, 275], "kinetic_energy_percent": {"Fe": 100}}, {"branches": 2, "range_cm-1": [281, 287], "kinetic_energy_percent": {"Fe": 100}}], "zero_point_energy_meV_per_atom": 31.6, "vibrational_free_energy_meV_per_atom": {"50 K": 31, "100 K": 28, "200 K": 11, "298 K": -17, "600 K": -146, "1000 K": -377}, "vibrational_entropy_J_per_K_mol_atoms": {"50 K": 2.2, "100 K": 9.5, "200 K": 22.8, "298 K": 31.9, "600 K": 48.8, "1000 K": 61.4}, "isochoric_heat_capacity_J_per_K_mol_atoms": {"50 K": 5.8, "100 K": 15.5, "200 K": 21.9, "298 K": 23.5, "600 K": 24.6, "1000 K": 24.8}, "isochoric_specific_heat_at_298_K_J_per_g_K": 0.366, "mean_on_site_force_constant_N_per_m": {"Y": 121, "Fe": 113}, "rms_displacement_along_one_axis_at_298_K_Å": {"Y": 0.077, "Fe": 0.081}, "rms_displacement_along_one_axis_at_0_K_Å": {"Y": 0.038, "Fe": 0.044}, "rms_displacement_by_axis_at_298_K_Å": {"Y": {"c": 0.079, "perpendicular to c": 0.075}, "Fe": {"c": 0.076, "perpendicular to c": 0.083}}}, "structure": {"cell": {"a": 5.187, "c": 16.257}, "sites": [["Y", "2c", "1/3", "2/3", 0.25], ["Y", "4f", "1/3", "2/3", 0.0368], ["Fe", "2a", 0, 0, 0], ["Fe", "2b", 0, 0, 0.25], ["Fe", "2d", "1/3", "2/3", 0.75], ["Fe", "12k", 0.1655, 0.331, 0.6298]], "relaxed_in": "r²SCAN", "starting_structure": "a calculated one from the Materials Project"}, "ground_state": {"method": "r²SCAN", "program": "dft", "energy_above_hull_meV_per_atom": 28, "magnetic_order": "ferrimagnetic"}, "notes_on_the_results": {"notes": ["The zone's boundary is listed only where a wave doubles the cell. The softest mode there has 65% of its kinetic energy on Fe and 35% on Y, and moves the atoms mostly perpendicular to c."]}, "run_times": {"this_property": ["r²SCAN single point, 27 runs (spin-polarised): from 43 s (24 atoms, 400 k-points) to 14 min (48 atoms, 200 k-points) on 16 vCPUs, summing to 2.9 h.", "r²SCAN single point, 22 runs (48 atoms, spin-polarised): from 5.2 min (200 k-points) to 18 min (288 k-points) on 32 vCPUs, summing to 2.9 h.", "phonopy, phonon spectrum and thermal properties from given force constants (24 atoms): 3 s on 4 vCPUs (AMD EPYC).", "phonopy, phonon density of states from given force constants (24 atoms): 2 s on 4 vCPUs (AMD EPYC).", "phonopy, phonon dispersion from given force constants (24 atoms): 2 s on 4 vCPUs (AMD EPYC).", "Together these used 139 vCPU-hours."]}}